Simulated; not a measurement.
{"formula": "FeAlTiO5", "space_group": "Cmc2_1", "property": "lattice thermal conductivity", "of": {"temperature_K": 300}, "method": {"name": "the phonons' Boltzmann equation with three-phonon, four-phonon and isotope scattering but none by spins, and wave-like tunnelling between branches, on forces from r²SCAN+U", "program": "The DFT code, phono3py 4.13 and FourPhonon 1.3, with our own scripts for the force constants", "known_error": "In our test of r²SCAN near 300 K on 44 crystals that are bonded in three dimensions, it lay typically 13% above single crystals' measured values and 50% above polycrystals', and one in ten was off by a factor of 2. None of those was a metal or a magnet, or held hydrogen."}, "notes": ["The conductivity is a mean over directions, for the perfect lattice as it is at 0 K, whether or not that survives to this temperature.", "The force constants were fitted to the forces in 46 randomly displaced supercells, with Born charges found by perturbation theory with PBEsol+U, on the crystal as relaxed in that, with a U of 3.5 eV on Fe.", "The strongest bonds set the cubic forces' share, which says little of a loosely held atom.", "The carriers' medians are weighted by the heat that each mode carries, and that of the free path needn't be the product of the other two. These medians follow whichever modes still carry the heat, so more scattering can raise them.", "Branches are counted from the lowest at each wavevector.", "The phonons' mesh has 550 wavevectors, and a listed mode's share of the heat is that of all its equivalent wavevectors together. The modes nearest Γ also stand for the longer waves that the mesh misses, so their shares, and those of the lowest frequencies, depend on the mesh.", "Tunnelling between branches is in the conductivity, and is left out of the shares of the heat and of the medians.", "The crystal is taken as perfectly ordered, and any mixing of its elements on one kind of site, as in a solid solution, would usually lower the conductivity, and greatly if their masses differ widely.", "An element's sites are numbered in the order in which the structure lists them.", "The heat capacity and the diffusivity too are the vibrations' alone.", "Wavevectors q are in the reciprocal axes of the conventional cell.", "The remaining notes are on the crystal's structure and ground state.", "In our tests on oxides, the gap in r²SCAN with a U missed measured ones by 0.5 eV on average, and was about as often too wide as too narrow.", "r²SCAN+U can choose the wrong magnetic order, or give one to a crystal that really has none."], "values": {"conductivity_W_per_m_K": 10, "conductivity_by_axis_W_per_m_K": {"a": 9.8, "b": 9.6, "c": 12}, "isotopically_pure_conductivity_W_per_m_K": 10, "conductivity_in_100_nm_grains_W_per_m_K": 5.7, "conductivity_by_axis_within_one_100_nm_grain_W_per_m_K": {"a": 6.0, "b": 5.2, "c": 6.0}, "frequency_below_which_heat_is_carried_in_100_nm_grains_cm-1": {"50%": 110, "90%": 291}, "percent_of_heat_by_the_lowest_three_branches_in_100_nm_grains": 63, "lattice_thermal_diffusivity_mm2_per_s": 3.8, "isochoric_heat_capacity_MJ_per_m3_K": 2.75, "heat_carriers": {"median_free_path_nm": 81, "median_speed_km_per_s": 4.4, "median_lifetime_ps": 14, "percent_of_heat_capacity_that_carries_half_the_heat": 0.39}, "frequency_below_which_heat_is_carried_cm-1": {"50%": 74, "90%": 209}, "percent_of_heat_by_frequency_cm-1": {"0 to 50": 29, "50 to 100": 37, "100 to 150": 19, "150 to 200": 4, "200 to 250": 3, "250 to 300": 2, "over 300": 5}, "percent_of_heat_by_branch": {"1": 32, "2": 29, "3": 18, "4": 4, "5": 4, "6": 1, "7 to 48": 12}, "modes_that_carry_the_most_heat": [{"branch": 2, "at": "q = (0, 0, 1/5)", "equivalent_wavevectors": 2, "frequency_cm-1": 37, "speed_km_per_s": 5.2, "lifetime_ps": 150, "percent_of_heat": 6.2}, {"branch": 1, "at": "q = (0, 1/5, 1/5)", "equivalent_wavevectors": 4, "frequency_cm-1": 44, "speed_km_per_s": 4.7, "lifetime_ps": 99, "percent_of_heat": 5.9}, {"branch": 1, "at": "q = (0, 1/5, 0)", "equivalent_wavevectors": 2, "frequency_cm-1": 25, "speed_km_per_s": 3.6, "lifetime_ps": 240, "percent_of_heat": 4.7}, {"branch": 1, "at": "q = (1/11, 0, 0)", "equivalent_wavevectors": 2, "frequency_cm-1": 32, "speed_km_per_s": 4.0, "lifetime_ps": 150, "percent_of_heat": 4.5}, {"branch": 3, "at": "q = (0, 1/5, 0)", "equivalent_wavevectors": 2, "frequency_cm-1": 63, "speed_km_per_s": 9.0, "lifetime_ps": 27, "percent_of_heat": 3.2}, {"branch": 2, "at": "q = (1/11, 0, 0)", "equivalent_wavevectors": 2, "frequency_cm-1": 43, "speed_km_per_s": 5.0, "lifetime_ps": 67, "percent_of_heat": 3.2}, {"branch": 2, "at": "q = (1/11, 1/5, 1/5)", "equivalent_wavevectors": 8, "frequency_cm-1": 64, "speed_km_per_s": 4.8, "lifetime_ps": 24, "percent_of_heat": 2.8}, {"branch": 2, "at": "q = (0, 1/5, 1/5)", "equivalent_wavevectors": 4, "frequency_cm-1": 52, "speed_km_per_s": 5.1, "lifetime_ps": 33, "percent_of_heat": 2.3}], "heat_capacity_weighted_anharmonic_linewidth_percent_of_frequency": 2.6, "cubic_forces_at_classical_thermal_displacements_percent_of_harmonic": 13, "four_phonon_percent_of_heat_carrying_phonons_scattering": 9, "tunnelling_percent_of_conductivity": 7}, "structure": {"cell": {"a": 3.699, "b": 9.676, "c": 9.662}, "sites": [["Fe", "4a", 0, 0.1381, 0], ["Al", "4a", 0, 0.1886, 0.3215], ["Ti", "4a", 0, 0.1321, 0.6359], ["O", "4a", 0, 0.0482, 0.1908], ["O", "4a", 0, 0.0537, 0.4549], ["O", "4a", 0, 0.2558, 0.8159], ["O", "4a", 0, 0.3039, 0.4912], ["O", "4a", 0, 0.314, 0.1575]], "relaxed_in": "r²SCAN+U (U = 2.5 eV on Fe and 1.4 eV on Ti)", "starting_structure": "a calculated one from the Materials Project"}, "ground_state": {"method": "r²SCAN+U", "program": "dft", "energy_above_hull_meV_per_atom": 37, "magnetic_order": "antiferromagnetic"}, "notes_on_the_results": {"notes": ["The forces are those of the antiferromagnetic state that was calculated, at 0 K. Its spins then have less symmetry than the crystal, so the fit averages the force constants over their domains, and misses the harmonic forces by 0.2%. Heat that the spins carry is left out, and so is their scattering of phonons. That scattering would lower the lattice's part, above all where the spins are disordered. In our test at 300 K, MnF₂, MnO and MnTe, and NiO and Fe₂O₃ with a U, came out at 0.7 to 1.4 times their measured conductivities, but Cr₂O₃ at 3.4 times.", "The conductivity would be 10% higher without four-phonon scattering, and unchanged in the relaxation-time approximation.", "Our own correction for the longest sound waves, which phono3py's mesh samples poorly, gives 17% of the conductivity.", "The grains' walls are taken to scatter every phonon. The conductivity in grains includes 0.69 W/(m K) of tunnelling, which was calculated again with the walls' scattering added to the modes' widths. The values by axis within one grain include tunnelling.", "Tunnelling isn't calculated again for the mean values without four-phonon scattering and with one isotope of each element, but is held at 0.68 W/(m K).", "By the fitted force constants, the lowest optical mode at Γ is 127 cm⁻¹, moving the atoms mostly along b, with 47% of its kinetic energy on O (19% on O5 and 12% on O1), 29% on Ti and 24% on Fe; and the lowest mode of the waves that double the cell, at q = (0, 0, 1/2), is 75 cm⁻¹, moving the atoms mostly along b, with 38% of its kinetic energy on O, 27% on Fe, 24% on Ti and 12% on Al. A mode can be low because its atoms are heavy, so these shares needn't show which atom is held most loosely.", "A separate calculation of its harmonic spectrum, by frozen waves, found no imaginary mode at its own wavevectors."]}, "run_times": {"this_property": ["Drawing of randomly displaced supercells: 3 s on 4 vCPUs (Intel Xeon).", "r²SCAN+U single point, 38 runs (spin-polarised): from 48 s (96 atoms, 3 k-points) to 7.6 min (160 atoms, 4 k-points) on 4 vCPUs, summing to 99 min.", "r²SCAN+U single point, 4 runs (160 atoms, 6 k-points, spin-polarised): 5 to 6 s each on one H100 GPU, summing to 21 s.", "r²SCAN+U single point, 8 runs (spin-polarised): from 20 s (96 atoms, 4 k-points) to 58 s (160 atoms, 4 k-points) on 16 vCPUs (AMD EPYC), summing to 4.6 min.", "PBEsol+U single point, 2 runs (32 atoms, spin-polarised): 56 s (36 k-points) and 2.6 min (108 k-points) on 4 vCPUs (Intel Xeon).", "PBEsol+U relaxation (32 atoms, 36 k-points, spin-polarised, 6 steps): 2.4 min on 4 vCPUs (Intel Xeon Platinum 8259CL).", "PBEsol+U single point with band energies, 2 runs (32 atoms, 108 k-points, spin-polarised): 96 s (bands at 15 k-points) and 5.1 min (bands at 77 k-points) on 4 vCPUs (Intel Xeon).", "PBEsol+U DFPT permittivity and Born charges with their ground state (32 atoms, 48 k-points, further k-points of its own for the field's response, spin-polarised): 7 s on one H100 GPU.", "phono3py and FourPhonon, phonon Boltzmann transport with three-phonon scattering and randomly sampled four-phonon processes, after a fit of force constants to given forces (16 atoms, 550 three-phonon q-points): 3.7 min on 16 vCPUs (Intel Xeon).", "Together these used 9.6 vCPU-hours and 28 s of an H100."]}}